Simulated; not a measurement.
{"formula": "C2H9N2O5PTi", "space_group": "P2_1/c", "property": "effective masses", "method": {"name": "r²SCAN+U+rVV10 without spin–orbit coupling or phonons, as the bare bands' conductivity masses, averaged over each edge's carriers at 300 K", "program": "The DFT code and BoltzTraP2 26.3.1"}, "notes": ["The layers lie in the bc plane.", "A carrier's mass is the harmonic mean over directions.", "The distance to the next band is the least at one k-point, among the states within 0.1 eV of the edge.", "Values are capped at 50 mₑ. A heavier mass is only rough, and the interpolation's noise can make it far too light.", "Coordinates of k are in the reciprocal axes of the conventional cell.", "The remaining notes are on the crystal's structure and ground state.", "In our tests on oxides, the gap in r²SCAN with a U missed measured ones by 0.5 eV on average, and was about as often too wide as too narrow."], "caution": "Some of these results are doubtful; see the notes after them.", "values": {"electron_mass_mₑ": 4.0, "electron_masses_by_direction_mₑ": {"along b": 1.6, "along c": 7.5, "normal to the bc plane": "over 50"}, "electron_mass_within_layers_mₑ": 2.7, "electron_density_of_states_mass_mₑ": 6.5, "effective_density_of_conduction_states_at_300_K_per_cm3": 4.1e+20, "conduction_bottom_at": "zone-boundary point k = (0.5, 0, 0)", "distance_to_the_next_conduction_band_eV": 0.0, "hole_mass_mₑ": 4.7, "hole_masses_by_direction_mₑ": {"along b": 2.9, "at 5° from the normal to the ab plane": 4.2, "at 5° from a": 19}, "hole_mass_within_layers_mₑ": 3.5, "hole_density_of_states_mass_mₑ": 4.7, "effective_density_of_valence_states_at_300_K_per_cm3": 2.5e+20, "valence_top_at": "zone-boundary point k = (0.5, 0, 0)", "distance_to_the_next_valence_band_eV": 0.0}, "structure": {"cell": {"a": 9.211, "b": 7.218, "c": 9.914, "beta": 100.44}, "sites": [["N", "4e", 0.0058, 0.2158, 0.1212], ["N", "4e", 0.3507, 0.5959, 0.0733], ["H", "4e", 0.0382, 0.5824, 0.3706], ["H", "4e", 0.0699, 0.2549, 0.2144], ["H", "4e", 0.0687, 0.2074, 0.0453], ["H", "4e", 0.0732, 0.5098, 0.9028], ["H", "4e", 0.1482, 0.6325, 0.1358], ["H", "4e", 0.1901, 0.6671, 0.8381], ["H", "4e", 0.2232, 0.6667, 0.5748], ["H", "4e", 0.3387, 0.044, 0.5621], ["H", "4e", 0.3998, 0.6369, -0.0065], ["Ti", "4e", 0.4891, 0.137, 0.2323], ["C", "4e", 0.118, 0.6503, 0.9133], ["C", "4e", 0.2059, 0.6852, 0.0565], ["P", "4e", 0.289, 0.1319, 0.9135], ["O", "4e", 0.1201, 0.1251, 0.8731], ["O", "4e", 0.328, 0.1511, 0.0708], ["O", "4e", 0.3442, 0.1943, 0.3489], ["O", "4e", 0.3582, 0.5463, 0.3686], ["O", "4e", 0.4501, 0.6324, 0.7709]], "relaxed_in": "r²SCAN+U+rVV10 (U = 1.4 eV on Ti)", "starting_structure": "a measured one from the Crystallography Open Database"}, "ground_state": {"method": "r²SCAN+U+rVV10", "program": "dft", "energy_above_hull_meV_per_atom": 38, "magnetic_order": "none"}, "notes_on_the_results": {"notes": ["Electrons, whose edge lies at the zone-boundary point k = (0.5, 0, 0): 1.62 mₑ along b, 7.53 along c and 200 normal to the bc plane, with a harmonic mean of 3.97. Within the layers the mass runs from 1.62 mₑ along b to 7.54 along c, with a harmonic mean of 2.67. Their density-of-states mass, with all bands and valleys, is 6.47 mₑ. At the edge's own wavevector, the next band lies 0.06 eV higher. Among the states within 0.1 eV of the edge, that vertical distance falls to zero."], "on_the_method": {"known_error": "We have no test on bands as narrow as its electrons' and holes', whose masses depend strongly on the functional and the U, and whose real carriers often hop as small polarons."}}, "run_times": {"this_property": ["r²SCAN+U+rVV10 single point with band energies, 6 runs (80 atoms, 60 k-points): from 22 s (bands at 1 k-point) to 2.7 min (bands at 320 k-points) on 16 vCPUs (Intel Xeon), summing to 10 min.", "BoltzTraP2, band interpolation and Boltzmann transport (80 atoms, 19 bands, 476 irreducible k-points): 6 s on 4 vCPUs (AMD EPYC).", "Together these used 2.7 vCPU-hours."]}}